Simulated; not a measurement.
{"formula": "ZnBeTe2", "space_group": "Pmn2_1", "property": "point defect", "of": {"defect": "Mn on Zn's site"}, "method": {"name": "HSE06 supercell at one k-point, with the atoms held where r²SCAN+rVV10 left them after a search in PBEsol, and corrected for its size", "program": "VASP 6.6.1, with our DFT code for the band gap and the permittivities, and pydefect 0.10.1 for the correction", "known_error": "Twelve levels of V to Ni in five semiconductors, none an oxide or halide, lay 0.2 eV too near the valence band on average and up to 0.75."}, "notes": ["Charges from +3 to −3 were calculated, in a supercell of 48 atoms whose images lie 9.9 Å apart. There, at one mean-value k-point, away from Γ, VASP relaxed 39 defect structures with PBEsol, and then, with r²SCAN+rVV10, the best at each charge that the defect held. A relaxation stops, often at its first step in the second functional, once it is predicted to gain under 4 meV more in the first or 8 meV in the second, and that gain is counted. One that runs out of steps may have up to 50 meV left. The size correction (after Kumagai and Oba) uses a static permittivity of 9.0 to 9.3 by axis.", "Where Mn has a partly filled d or f shell, its levels are less sure, since its structures and spins come from semilocal functionals, and a hybrid too can misplace such a shell.", "Only the nearest neighbours are listed, so longer bonds may be left out.", "The remaining notes are on the crystal's structure and ground state.", "The gap in r²SCAN+rVV10 is typically 20 to 30% too narrow, by our tests.", "With spin–orbit coupling a gap in r²SCAN+rVV10 is usually too narrow, so it needn't be nearer the real one than the gap without."], "caution": "Some of these results are doubtful; see the notes after them.", "structure": {"cell": {"a": 4.121, "b": 7.19, "c": 6.796}, "sites": [["Zn", "2a", 0, 0.0901, 0], ["Be", "2a", 0, 0.4222, 0.4972], ["Te", "2a", 0, 0.1013, 0.3837], ["Te", "2a", 0, 0.4316, 0.8623]], "relaxed_in": "r²SCAN+rVV10", "starting_structure": "a calculated one from the Alexandria database"}, "values": {"host_band_gap_eV": 2.57, "stable_charges": [0], "transition_levels": []}, "ground_state": {"method": "r²SCAN+rVV10", "program": "our DFT code", "energy_above_hull_meV_per_atom": 24, "magnetic_order": "none"}, "notes_on_the_results": {"notes": ["VASP then ran HSE06 on five of the defect's structures and on the perfect cell, with the atoms held. Those are the states that were stable in r²SCAN or might become so, with any other spin that lay lowest in PBEsol but that neither of the two could hold, and the hybrid hasn't tested any other charge. The valence-band top is the perfect cell's highest level, moved by r²SCAN's step from its k-point to the true top, and the gap of 2.6 eV is HSE06's by our DFT code. These values leave out spin–orbit coupling, which narrows the ground state's gap by 0.25 eV.", "The defect is neutral at every Fermi level, with no level found in the gap. No positive state was found to be stable in the gap. No negative state was found to be stable in the gap (though −1 misses by under 0.01 eV).", "Counting from the valence-band top, the study from r²SCAN+rVV10's energies, in the same gap, has (0/−1) at 2.38 eV.", "At a charge of 0, with five unpaired electrons and 98% of the atoms' spin on one Mn, it has 4 Te at 2.69 Å, where Zn had 4 Te at 2.60 to 2.63 Å.", "In HSE06 some of the charge is in a band at a charge of +3, +2 and −2, so those are left out.", "HSE06 often makes so wide a gap too narrow, by a few tenths of an eV or, in the widest, by over 2 eV, so levels may lie further from one edge or both than is given, and one just inside the true gap may be missed."]}, "run_times": {"this_property": ["Our DFT code, r²SCAN single point, 2 runs (8 atoms): 4 s (54 k-points) and 10 s (180 k-points) on 4 vCPUs (AMD EPYC).", "Our DFT code, r²SCAN single point with band energies, 4 runs (8 atoms, 54 k-points): from 6 s (bands at 7 k-points) to 14 s (bands at 78 k-points) on 4 vCPUs (AMD EPYC), summing to 34 s.", "Our DFT code, HSE06 single point with band energies (8 atoms, 54 k-points, bands at 3 k-points): 48 s on 16 vCPUs (AMD EPYC).", "Our DFT code, r²SCAN single point with band energies (8 atoms, 108 k-points, bands at 4 k-points): 16 s on 4 vCPUs (AMD EPYC).", "Our DFT code, r²SCAN DFPT Γ-point phonons, permittivity and Born charges with their ground state (8 atoms, 72 k-points, further k-points of its own for the field's response): 38 s on 16 vCPUs (AMD EPYC).", "pydefect, finite-size charge corrections, 48 runs: 2 to 4 s each on 4 vCPUs, summing to 1.8 min.", "Its runs, timed or not, include those on the perfect crystal, and the semilocal search for the defect's structures."]}}